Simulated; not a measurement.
{"material": "amorphous Si₅₅Ca₂₀Zr₁₇B₈ oxide", "nominal_atomic_percent": {"B": 2.9, "Ca": 7.25, "O": 63.77, "Si": 19.93, "Zr": 6.16}, "how_its_cells_were_made": "The learned potential PET-MAD-S 1.6 cooled 6 melts of about 100 atoms (starting temperature 3800 to 4400 K) at 100 to 120 K/ps, with its pressure corrected to DFT's, to 45% of their starting temperature, and then to 300 K in a few ps. VASP, in r²SCAN+rVV10 without spin, then relaxed each glass's atoms and volume at 0 K. Springs kept the hot anions from pairing. So fast a quench leaves more disorder than a real glass has, and the composition may really crystallise or unmix.", "cell": "Number 4 of 6. One cell's values scatter about the glass's.", "atoms_in_the_cell": {"B": 4, "Ca": 7, "O": 65, "Si": 20, "Zr": 6}, "structure": {"method": "A learned potential's quench, last relaxed in r²SCAN+rVV10 by our DFT code.", "cubic_cell_side_angstrom": 11.26, "positions_angstrom": {"B": [[3.8, 6.56, 7.12], [4.42, 0.13, 8.03], [5.94, 0.76, 3.24], [5.11, 6.37, 3.18]], "Ca": [[0.5, 4.35, 7.39], [1.97, 5.57, 3.67], [9.63, 3.33, 4.92], [4.2, 3.23, 3.43], [1.93, 10.51, 7.68], [3.07, 0.1, 2.0], [6.52, 2.52, 6.01]], "O": [[0.43, 8.64, 6.52], [3.44, 0.47, 8.91], [0.81, 4.91, 9.65], [7.42, 3.8, 4.27], [10.14, 6.29, 8.8], [9.3, 7.58, 6.59], [6.01, 9.56, 5.16], [5.44, 10.62, 8.62], [4.3, 5.5, 6.49], [8.69, 1.3, 5.34], [8.66, 5.2, 2.38], [11.14, 8.79, 1.74], [9.37, 10.06, 6.04], [7.19, 0.16, 7.04], [2.9, 9.28, 6.03], [3.52, 9.46, 3.33], [10.6, 2.54, 6.91], [11.2, 6.13, 2.13], [2.25, 0.03, 11.12], [7.63, 6.15, 8.0], [5.03, 1.29, 2.46], [2.88, 8.96, 9.23], [6.47, 6.26, 3.5], [7.78, 9.47, 0.87], [4.61, 7.2, 8.06], [3.16, 6.27, 10.0], [9.42, 10.6, 2.6], [5.88, 0.85, 4.62], [5.1, 8.18, 10.23], [4.13, 3.96, 0.19], [3.02, 3.85, 8.03], [7.47, 9.67, 9.42], [7.01, 11.13, 2.91], [10.22, 8.61, 4.21], [4.19, 5.49, 3.58], [7.96, 0.78, 0.64], [2.0, 4.32, 5.66], [8.96, 0.32, 8.77], [5.4, 0.25, 0.07], [1.0, 1.47, 1.5], [4.24, 0.27, 6.72], [1.58, 7.49, 4.48], [0.62, 10.61, 3.48], [0.31, 7.15, 11.01], [4.42, 3.08, 5.73], [6.24, 5.34, 10.7], [6.85, 1.22, 9.45], [10.93, 0.86, 10.66], [2.72, 0.67, 4.23], [8.21, 7.5, 10.52], [1.74, 2.58, 10.48], [0.36, 1.95, 3.95], [4.79, 7.41, 2.32], [10.0, 5.09, 0.04], [6.12, 4.29, 1.98], [11.23, 10.89, 8.4], [0.64, 0.27, 5.96], [10.66, 3.6, 2.26], [2.47, 6.96, 7.0], [9.7, 5.02, 6.51], [2.17, 7.43, 1.79], [9.84, 9.73, 10.49], [3.63, 9.38, 0.87], [6.49, 2.81, 0.03], [2.08, 3.56, 2.64]], "Si": [[8.07, 10.82, 1.7], [1.18, 1.24, 11.13], [3.41, 4.1, 6.42], [10.2, 8.68, 5.85], [0.76, 2.7, 2.54], [7.2, 4.88, 3.09], [7.15, 11.1, 8.63], [3.76, 7.64, 9.44], [8.36, 9.09, 10.65], [10.68, 9.63, 3.03], [0.61, 7.42, 1.32], [1.86, 8.04, 5.9], [1.12, 0.57, 4.47], [6.62, 1.26, 11.04], [10.91, 5.89, 10.17], [5.71, 4.15, 0.4], [10.25, 11.06, 9.65], [9.16, 6.2, 7.44], [3.53, 8.38, 2.11], [10.08, 5.01, 1.65]], "Zr": [[4.22, 10.42, 5.03], [2.74, 4.24, 9.97], [7.57, 10.76, 5.18], [10.07, 0.74, 6.89], [4.04, 10.34, 10.38], [6.61, 6.86, 9.56]]}}, "density": {"method": "The volume that VASP's r²SCAN+rVV10 gave after the learned potential's quench.", "known_error": "It was 4% from the measured density (root mean square) in 45 oxide glasses and dense films.", "g_per_cm3": 2.88}, "thermal_conductivity": {"method": "Calculated by the harmonic theory of Allen and Feldman, in r²SCAN+rVV10 without spin, by our plane-wave PAW DFT code. That relaxed the cell's atoms again at its volume, to 0.003 eV/Å, and found its force constants by perturbation theory, at 500 eV and Γ. They were interpolated to 4×4×4 wavevectors, with the long-ranged forces of the Born charges. A mode's diffusivity sums its couplings to the others by the heat flux, and we gave that sum's delta function a Gaussian's standard deviation of 1.3 meV, which is four spacings of the lower half of the modes. The modes have Bose–Einstein statistics, and the structure is frozen at every temperature. Anharmonicity, the long free paths of sound waves, any electrons' heat and a film's interfaces are left out.", "known_error": "It usually reads low, and it failed its check on films. For about 55 bulk oxide glasses at room temperature, it gave a median 0.8 of the measured value, and 0.65 to 1.1 for eight in ten. About a quarter of those were measured as diffusivities, which we multiplied by our own heat capacities. For 19 oxide and nitride films the median was 0.8 too, but that range was 0.5 to 1.6, and it predicted the changes between one laboratory's films no better than assuming none. In–Zn and In–Ga–Zn oxides read 0.45 to 0.75, and no oxide of Hf or Zr could be checked. Other temperatures are nearly unchecked, and the cold values can be much lower still, as Si₃N₄'s was at 100 K.", "cautions": ["Some of these results are doubtful; see the notes after them."], "at_300_k_w_per_m_k": 0.821, "along_x_y_and_z_at_300_k_w_per_m_k": [0.849, 0.776, 0.838], "by_temperature_w_per_m_k": {"100 K": 0.461, "150 K": 0.609, "200 K": 0.705, "250 K": 0.772, "300 K": 0.821, "400 K": 0.888, "500 K": 0.929, "600 K": 0.957}, "notes_on_the_results": {"cautions": ["In this cell, some interpolated modes away from Γ are imaginary, and are left out."]}}, "dielectric_response": {"method": "Perturbation theory in r²SCAN+rVV10 by our DFT code, on a shifted 2×2×2 mesh, with the ions' part from the harmonic modes at Γ. One soft mode can dominate that part in a cell.", "known_error": "These weren't themselves checked against measurements. In 356 oxide cells both constants were a median 2% above those of a method in VASP, whose static constant erred by about 25% against measured oxides. That one was 1.6 to 1.8 times too high for five of nine films with much La or Zr, and only 0.4 to 0.6 of the four highest measured constants, those of Nb₂O₅, SrTa₂O₆, LaLuO₃ and a bismuth borate.", "electronic_dielectric_constant": 2.67, "static_dielectric_constant": 8.02, "mean_born_charges_e": {"B": 2.06, "Ca": 2.35, "O": -1.83, "Si": 3.37, "Zr": 4.51}}, "run_times": ["r²SCAN+rVV10 relaxation, perturbation theory with a field and Allen–Feldman sums in our DFT code (102 atoms): 503 s on 16 vCPUs (AMD EPYC)."]}